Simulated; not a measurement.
{"formula": "K2FeO3", "space_group": "C2/c", "property": "orbital make-up of the electronic states", "method": {"name": "r²SCAN+U (U = 2.5 eV on Fe), with Löwdin's projections of the states", "program": "our DFT code", "known_error": "In our tests on eleven compounds of Cr to Ni, VASP's U, which acts on other orbitals than our DFT code's, gave the d states 1 to 9 points more of the valence edge, in one made the lowest empty state another band's, and moved the d states' centre up by up to 0.4 eV and the anion's p down by up to 0.6 in the five where those were compared, while another choice of orbitals often changes a share by 10 to 60% of itself."}, "notes": ["Our DFT code projects the states on free atoms' orbitals, made orthogonal by Löwdin's method, and our own script averages over energy, so counts and shares are approximate.", "A shell's centre is the mean energy of the middle 80% of its filled states, over all its element's atoms, and its marks are the means around their 10% and 90% points. Its count includes its share of the bonds, so a formally empty shell has one too.", "What a shell has below the lowest energy that is counted, as in the 2s bands of N, O and F, is left out, so its count can be short.", "Energies are from the valence-band top, and states are counted down to −12 eV, or −17 for K 3p. A shell may have gaps between its marks, so its centre is a mean and needn't be a level. Weight in a distant band can pull a mark far out, and the centre too.", "The U lowers the filled states of the shell that it acts on and raises the empty ones, so these figures depend on its size.", "The shares of the highest filled and the lowest empty state are means over any states that are degenerate with them. Those within 0.3 eV can differ, since a flatter band nearby can outweigh that state.", "The rest of the states lies in shells that aren't named, such as most elements' outer s, or in no orbital, as between the atoms. Most metals' empty p shells aren't projected on, so their neighbours' counts and shares take in part of that weight.", "The remaining notes are on the crystal's structure and ground state.", "In our tests on oxides, the gap in r²SCAN with a U missed measured ones by 0.5 eV on average, and was about as often too wide as too narrow.", "r²SCAN+U can choose the wrong magnetic order, or give one to a crystal that really has none."], "caution": "The crystal's structure or ground state is in some doubt; see the notes after the results.", "structure": {"cell": {"a": 9.822, "b": 7.094, "c": 5.26, "beta": 91.3}, "sites": [["K", "8f", 0.1584, 0.1456, 0.2296], ["Fe", "4e", 0, 0.5808, 0.25], ["O", "4e", 0, 0.8331, 0.25], ["O", "8f", 0.1234, 0.4611, 0.4966]], "relaxed_in": "r²SCAN+U (U = 2.5 eV on Fe)", "starting_structure": "a calculated one from the Alexandria database"}, "values": {"filled_shells": {"K 3p": {"electrons_per_atom": 5.9, "centre_eV": -12.82, "lower_mark_eV": -13.2, "upper_mark_eV": -12.5}, "Fe 3d": {"electrons_per_atom": 5.7, "centre_eV": -5.08, "lower_mark_eV": -6.6, "upper_mark_eV": -1.5}, "O 2p": {"electrons_per_atom": 5.1, "centre_eV": -2.28, "lower_mark_eV": -4.8, "upper_mark_eV": -0.6}}, "shares_within_0.3_eV_of_the_valence_band_top_percent": {"O 2p": 82, "Fe 3d": 15, "the rest": 3}, "shares_within_0.3_eV_of_the_conduction_band_bottom_percent": {"O 2p": 61, "Fe 3d": 33, "the rest": 6}, "shares_of_the_highest_filled_state_percent": {"O 2p": 84, "Fe 3d": 13, "the rest": 2}, "shares_of_the_lowest_empty_state_percent": {"O 2p": 60, "Fe 3d": 33, "the rest": 7}}, "ground_state": {"method": "r²SCAN+U", "program": "our DFT code", "energy_above_hull_meV_per_atom": 13, "magnetic_order": "antiferromagnetic"}, "notes_on_the_results": {"notes": ["The highest energy at which K 3p holds most of the states is −12.48 eV, and the next band begins 5.75 eV above that.", "The remaining notes are on the crystal's structure and ground state.", "The electrons with a U may settle in several states, and this is the lowest that a search found in this cell."]}, "run_times": {"this_property": ["Our DFT code, r²SCAN+U single point with density of states (12 atoms, 5×5×5 k-mesh, 1,100-point k-mesh for the density of states, spin-polarised): 3.1 min on 16 vCPUs (Intel Xeon)."]}}